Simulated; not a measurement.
{"formula": "HfCl3", "space_group": "P6_3/mcm", "property": "relaxed structure and formation energy", "method": {"name": "r²SCAN+rVV10", "program": "dft", "known_error": "On crystals of molecules or chains in our tests, it missed measured formation enthalpies by 0.07 eV per atom and volumes by 3% on average. Its competing phases and elements may have used any of our builds. Put on one zero, their energies agreed within 0.13 meV per atom in nine of ten, but about one magnetic run in fifty ended in another state."}, "notes": ["The values with spin–orbit coupling rest on a further run, with no atom moved. All the others leave it out.", "The hull is built from a list of measured and predicted phases of these elements, in the same method. Most of those were relaxed by a learned potential and then loosely by DFT, which in a few left the potential's cell as it was.", "In our tests the cohesive energies of 22 transition metals missed by 0.4 eV per atom on average, and a compound carries its elements' errors in proportion.", "The formation energy is relative to hcp Hf and Cl₂ molecules."], "caution": "Some of these results are doubtful; see the notes after them.", "values": {"formation_energy_eV_per_atom": -2.024, "energy_above_hull_meV_per_atom": 38, "cohesive_energy_eV_per_atom": 4.68, "band_gap_eV": 0.0, "states_at_fermi_level_per_eV_per_atom": 0.1, "unenhanced_sommerfeld_coefficient_mJ_per_K2_per_mol_of_atoms": 0.24, "density_g_per_cm3": 4.61, "volume_Å3_per_atom": 25.66, "magnetic_order": "none", "formation_energy_with_spin_orbit_eV_per_atom": -2.022, "band_gap_with_spin_orbit_eV": 0.0, "states_at_fermi_level_with_spin_orbit_per_eV_per_atom": 0.16, "dimensions_of_bonding": 1, "is_polar": false, "nearest_neighbours_Å": {"Hf–Cl": 2.52}, "neighbours": {"Hf": "6 Cl at 2.52 Å and 2 Hf at 2.96 Å [HfCl₆ octahedron]", "Cl": "2 Hf at 2.52 Å (72° apart)"}, "lowest_mixture_of_other_formulas": [{"formula": "HfCl4", "space_group": "P2/c", "share_of_atoms": 0.833, "formation_energy_eV_per_atom": -2.168, "structure_is_from": "the Materials Project"}, {"formula": "HfCl", "space_group": "R-3m", "share_of_atoms": 0.167, "formation_energy_eV_per_atom": -1.532, "structure_is_by_analogy": true}], "energy_above_that_mixture_meV_per_atom": 38}, "measured": ["Measured on HfCl3 (phase not stated): formation enthalpy -778 kJ/mol.", "Measured on HfCl3 (phase not stated): formation enthalpy -195 kcal/mol, or -2.11 eV/atom (298 K)."], "structure": {"cell": {"a": 6.324, "c": 5.927}, "sites": [["Hf", "2b", 0, 0, 0], ["Cl", "6g", 0.3219, 0, 0.25]], "relaxed_in": "r²SCAN+rVV10", "before_relaxation": {"source": "a calculated one from the Alexandria database", "space_group": "P6_3/mcm", "cell": {"a": 7.072, "c": 6.002}, "sites": [["Hf", "2b", 0, 0, 0], ["Cl", "6g", 0.2877, 0, 0.25]]}}, "notes_on_the_results": {"notes": ["DFT reaches this structure both by itself and after a learned potential has taken the relaxation's first steps. No distortion of lower symmetry was looked for, except any that an order of spins or orbitals brings, so the crystal may be unstable against one.", "The states at the Fermi level are averaged over about 0.1 eV. Its bands overlap so little that this average may be what gives it most of them, so they and the Sommerfeld coefficient are only rough.", "Through its 6 Cl, Hf shares faces with 2 Hf.", "The strongest bonds, judged by their lengths, form chains, and the shortest contact between those is Cl–Cl at 3.72 Å.", "Another structure of this formula, one built by analogy with a form of ZrCl₃, in space group P-1, lies 2 meV per atom above the crystal, which counts as a tie, and its volume is about 3% smaller.", "No lower state came from starting with parallel or opposed spins. The first, coarse run had moments, which died in the relaxation.", "It has no gap, as the valence and conduction bands overlap, by at least 0.06 eV.", "With spin–orbit coupling it has no gap, as the valence and conduction bands overlap by at least 0.06 eV. Without it there is none, as they overlap by at least 0.06 eV. The two overlaps come from different k-points, so a change in them needn't all be the coupling's.", "Its bands, in r²SCAN+rVV10, touch or overlap only slightly, and that functional can close a real gap."]}, "run_times": {"relaxation_and_ground_state": ["The learned potential PET-MAD, first guess at the structure, which DFT may not use (8 atoms): 15 s on 4 vCPUs (Intel Xeon).", "r²SCAN+rVV10 single point, 12 runs: from 8 s (8 atoms, 5×5×5 k-mesh, light settings) to 30 s (16 atoms, 75 k-points, spin-polarised, light settings) on 4 vCPUs (Intel Xeon), summing to 2.9 min.", "r²SCAN+rVV10 single point, 3 runs (16 atoms, spin-polarised, light settings): from 8 s (90 k-points) to 15 s (108 k-points) on 16 vCPUs, summing to 32 s.", "r²SCAN+rVV10 relaxation, 5 runs (8 atoms): from 10 s (80 k-points, spin-polarised, 6 steps) to 19 s (252 k-points, spin-polarised, 7 steps) on 16 vCPUs (Intel Xeon), summing to 71 s.", "r²SCAN+rVV10 relaxation, 2 runs (8 atoms, 5 steps): 13 s (4×4×4 k-mesh) and 16 s (5×5×5 k-mesh) on 4 vCPUs (Intel Xeon).", "r²SCAN+rVV10 single point with band energies, 2 runs (8 atoms, 150 k-points): 10 s (bands at 11 k-points) and 27 s (bands at 81 k-points) on 4 vCPUs (Intel Xeon).", "r²SCAN+rVV10 single point with band energies (8 atoms, 150 k-points, bands at 289 k-points): 10 s on 16 vCPUs (Intel Xeon).", "r²SCAN+rVV10 single point with density of states (8 atoms, 5×5×5 k-mesh, 10×10×10 k-mesh for the density of states): 13 s on 4 vCPUs (Intel Xeon).", "r²SCAN+rVV10+SOC single point with density of states (8 atoms, 5×5×5 k-mesh, 10×10×10 k-mesh for the density of states): 23 s on 16 vCPUs (Intel Xeon).", "r²SCAN+rVV10+SOC single point with band energies (8 atoms, 5×5×5 k-mesh, bands at 10 k-points): 7 s on 16 vCPUs (Intel Xeon).", "Together these used 56 vCPU-minutes."]}}